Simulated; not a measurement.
{"formula": "Pd6Au5Sn", "space_group": "Immm", "property": "orbital make-up of the electronic states", "method": {"name": "r²SCAN, with Löwdin's projections of the states", "program": "our DFT code", "known_error": "In our tests on 61 crystals, our DFT code and VASP agreed within 0.05 eV on a centre and 1 point on a share nine times in ten, but another choice of orbitals often changes a share by 10 to 60% of itself, and typically moves a centre by 0.1 eV, or by 0.3 for an early metal's d and 0.7 for a metal's p."}, "notes": ["Our DFT code projects the states on free atoms' orbitals, made orthogonal by Löwdin's method, and our own script averages over energy, so counts and shares are approximate.", "A shell's centre is the mean energy of the middle 80% of its filled states, over all its element's atoms, and its marks are the means around their 10% and 90% points. Its count includes its share of the bonds, so a formally empty shell has one too.", "Energies are from the Fermi level, and states are counted down to −12 eV, or −17 for Sn 5s and Sn 5p. A shell may have gaps between its marks, so its centre is a mean and needn't be a level. Weight in a distant band can pull a mark far out, and the centre too.", "Densities of states are of both spins, and are converged to about 5%, except beside narrow peaks and in dips. Those at the Fermi level are averaged over about 0.1 eV, so beside a steep edge they take in its tail.", "The rest of the states lies in shells that aren't named, such as most elements' outer s, or in no orbital, as between the atoms. Most metals' empty p shells aren't projected on, so their neighbours' counts and shares take in part of that weight.", "These states are calculated without spin–orbit coupling, which would split Au 5d and Sn 5p."], "values": {"filled_shells": {"Pd 4d": {"electrons_per_atom": 9.4, "centre_eV": -2.45, "lower_mark_eV": -5.0, "upper_mark_eV": -0.9}, "Au 5d": {"electrons_per_atom": 9.7, "centre_eV": -3.98, "lower_mark_eV": -5.6, "upper_mark_eV": -1.5}, "Sn 5s": {"electrons_per_atom": 1.4, "centre_eV": -8.18, "lower_mark_eV": -9.6, "upper_mark_eV": -2.1}, "Sn 5p": {"electrons_per_atom": 2.5, "centre_eV": -4.33, "lower_mark_eV": -6.4, "upper_mark_eV": -1.2}}, "states_at_the_fermi_level_per_eV_per_atom": 0.25, "mean_states_per_eV_per_atom_in_ranges_from_the_fermi_level": {"−1.5 to 0 eV": 1.21, "−0.3 to 0 eV": 0.28, "0 to 0.3 eV": 0.25, "0 to 1.5 eV": 0.29}, "shares_at_the_fermi_level_percent": {"Pd 4d": 41, "Au 5d": 16, "Sn 5p": 10, "Sn 5s": 3, "the rest": 31}, "states_at_the_fermi_level_per_eV_per_atom_of_its_element": {"Pd 4d": 0.2, "Au 5d": 0.094, "Sn 5s": 0.084, "Sn 5p": 0.3}}, "structure": {"cell": {"a": 4.285, "b": 7.219, "c": 12.727}, "sites": [["Pd", "4g", 0, 0.2649, 0], ["Pd", "8l", 0, 0.2422, 0.3378], ["Au", "2b", 0, 0.5, 0.5], ["Au", "4i", 0, 0, 0.163], ["Au", "4j", 0.5, 0, 0.3225], ["Sn", "2c", 0.5, 0.5, 0]], "relaxed_in": "r²SCAN", "starting_structure": "a calculated one from the Alexandria database"}, "ground_state": {"method": "r²SCAN", "program": "our DFT code", "energy_above_hull_meV_per_atom": 5, "magnetic_order": "none"}, "notes_on_the_results": {"notes": ["Within 1.5 eV of the Fermi level the density of states, per eV and atom and averaged over about 0.1 eV, is highest (2.33) at the lower end of that range. Within 1.5 eV of the Fermi level it is lowest (0.25) at +0.10 eV."]}, "run_times": {"this_property": ["Our DFT code, r²SCAN single point with density of states (12 atoms, 9×9×9 k-mesh, 16×16×16 k-mesh for the density of states): 2.3 min on 16 vCPUs (Intel Xeon)."]}}